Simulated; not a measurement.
{"formula": "LiSmCu2P2", "space_group": "P-3m1", "property": "Seebeck coefficient against doping and temperature", "of": {"carriers": "electrons"}, "method": {"name": "Boltzmann equation at a constant relaxation time, on r²SCAN's bands with spin–orbit coupling", "program": "VASP 6.6.1 and BoltzTraP2 26.3.1", "known_error": "In our tests on six undoped semimetals at 300 K, it had the wrong sign in four, and missed the measured coefficients by 9 to 177 μV/K. In later tests with our DFT code on ScAs and WSi₂, whose bands overlap by over 1 eV, it had the right signs, and missed their small coefficients by up to 7 μV/K. Our only test on a doped crystal whose bands overlap by over 0.1 eV in r²SCAN was Cu₃SbSe₄, which is really a semiconductor, and there it missed measured coefficients by up to 340 μV/K."}, "notes": ["The bands are VASP's, with its own PAW files, since our DFT code can't give spin–orbit coupling with the PAW files that we made to hold 4f in the core. So their gap without the coupling can differ from the ground state's.", "Each mass is that of one parabolic band with as many electrons and the same conductivity or Seebeck coefficient. Those are of the electrons alone, and count the undoped crystal's own among them.", "The values without an axis are for grains of all orientations side by side.", "While one sign of carrier conducts, the coefficient depends on how the relaxation time changes with energy, and not on its length. The second set of values has scattering in proportion to the density of states, which in doped crystals missed measurements by more, nearly always falling short, and sometimes had the wrong sign. Among undoped semimetals it had the measured sign in CoSi, NbP, NbAs, TaAs and ScAs, but on r²SCAN's bands not in Fe₂VAl.", "Doping only moves the Fermi level in the static crystal's bands, which is crude at 10²¹ per cm³. Phonon drag and polarons are left out, and whether the crystal can be so doped or so heated isn't calculated.", "The remaining notes are on the crystal's structure and ground state.", "Sm is calculated as trivalent, with its 4f electrons held in the core, so their moment and levels are left out. Its PAW file is pslibrary's, regenerated with an added f projector that was set by agreement with VASP."], "caution": "Some of these results are doubtful; see the notes after them.", "structure": {"cell": {"a": 3.991, "c": 6.677}, "sites": [["Li", "1a", 0, 0, 0], ["Sm", "1b", 0, 0, 0.5], ["Cu", "2d", "1/3", "2/3", 0.1643], ["P", "2d", "1/3", "2/3", 0.769]], "relaxed_in": "r²SCAN", "starting_structure": "a calculated one from the Materials Project"}, "values": {"net_doping_per_cm3": [1e+18, 1e+19, 1e+20, 1e+21], "seebeck_coefficient_microvolt_per_K": {"300 K": [-4, -4, -5, -9], "600 K": [-6, -6, -8, -19], "900 K": [-5, -5, -9, -27]}, "seebeck_coefficient_with_scattering_by_density_of_states_microvolt_per_K": {"300 K": [-6, -6, -6, 1], "600 K": [-10, -10, -9, 0], "900 K": [-10, -10, -10, 0]}, "seebeck_coefficient_by_axis_microvolt_per_K": {"a": {"300 K": [1, 1, 0, -9], "600 K": [5, 5, 2, -18], "900 K": [10, 9, 5, -27]}, "c": {"300 K": [-12, -12, -13, -10], "600 K": [-22, -22, -23, -20], "900 K": [-27, -28, -29, -27]}}, "conductivity_over_relaxation_time_1e18_per_ohm_m_s": {"300 K": [84, 85, 86, 110], "600 K": [87, 87, 88, 110], "900 K": [91, 91, 91, 110]}, "conductivity_over_relaxation_time_by_axis_1e18_per_ohm_m_s": {"a": {"300 K": [75, 75, 75, 87], "600 K": [77, 77, 77, 88], "900 K": [82, 82, 81, 91]}, "c": {"300 K": [100, 100, 110, 150], "600 K": [110, 110, 110, 150], "900 K": [110, 110, 110, 150]}}, "undoped_seebeck_coefficient_microvolt_per_K": {"300 K": -4, "600 K": -6, "900 K": -5}, "undoped_seebeck_coefficient_with_scattering_by_density_of_states_microvolt_per_K": {"300 K": -6, "600 K": -10, "900 K": -10}, "undoped_seebeck_coefficient_by_axis_microvolt_per_K": {"a": {"300 K": 1, "600 K": 5, "900 K": 10}, "c": {"300 K": -12, "600 K": -22, "900 K": -27}}, "undoped_conductivity_over_relaxation_time_1e18_per_ohm_m_s": {"300 K": 84, "600 K": 87, "900 K": 91}, "undoped_conductivity_over_relaxation_time_by_axis_1e18_per_ohm_m_s": {"a": {"300 K": 75, "600 K": 77, "900 K": 82}, "c": {"300 K": 100, "600 K": 110, "900 K": 110}}, "undoped_carriers_of_each_sign_per_cm3": {"300 K": 3.6e+20, "600 K": 3.8e+20, "900 K": 4.3e+20}, "fermi_level_above_the_conduction_band_bottom_eV": {"300 K": [0.34, 0.34, 0.36, 0.57], "600 K": [0.34, 0.34, 0.36, 0.57], "900 K": [0.34, 0.34, 0.36, 0.56]}, "conductivity_mass_in_electron_masses": {"300 K": [0.2, 0.2, 0.21, 0.3], "600 K": [0.21, 0.21, 0.22, 0.31], "900 K": [0.23, 0.23, 0.23, 0.32]}, "seebeck_mass_in_electron_masses": {"300 K": [0.45, 0.45, 0.46, 0.56], "600 K": [0.47, 0.47, 0.48, 0.57], "900 K": [0.49, 0.49, 0.5, 0.59]}, "highest_power_factor_over_relaxation_time_1e10_W_per_m_K2_s": {"300 K": 0.96, "600 K": 3.9, "900 K": 8.2}, "doping_at_that_power_factor_per_cm3": {"300 K": 1e+21, "600 K": 1e+21, "900 K": 1e+21}, "seebeck_coefficient_at_that_power_factor_microvolt_per_K": {"300 K": -9, "600 K": -19, "900 K": -27}, "overlap_of_these_bands_eV": 0.74}, "ground_state": {"method": "r²SCAN", "program": "our DFT code", "energy_above_hull_meV_per_atom": 0, "magnetic_order_without_4f_moments": "none"}, "notes_on_the_results": {"notes": ["The undoped crystal's own electrons and holes change the coefficient by 10 μV/K or more up to 10²⁰ per cm³ at 300 K, up to 10²¹ at 600 K and up to 10²¹ at 900 K, and the second set's often at heavier doping and lower temperature too. Those values hang on the overlap, and on giving electrons and holes the same relaxation time. r²SCAN can close a real gap. In our DFT code and without spin–orbit coupling, HSE06 gives these bands no gap.", "The bands have an overlap of 0.74 eV, against an overlap of 0.74 eV without spin–orbit coupling. A narrow gap or an overlap can change much with the method, and these results with it. The 4f electrons of Sm are held in the core. That leaves out their moments, which would scatter the carriers, and their levels, which may lie in the gap and trap them.", "Within 0.3 eV of their bottom, the conduction bands have minima at L (3 valleys). Valleys with a barrier of under 15 meV between them count as one.", "BoltzTraP2 interpolated the bands from 785 k-points that symmetry leaves distinct, and misses further points in and around the overlap by about 5 meV.", "If the real crystal has a gap, even HSE06 may leave it too narrow or closed, since the structure was relaxed without one, which can move the bonds that set it.", "The undoped values hang on the overlap, and the coefficient above all on the assumption that electrons and holes have the same relaxation time.", "The highest power factor is sought among the dopings of 10¹⁷ to 10²¹ per cm³ that give the coefficient the carriers' own sign, and leave the Fermi level within 0.5 eV of the overlap. At 300, 600 and 900 K it is still rising at one of those limits. At 300, 600 and 900 K its coefficient is under 100 μV/K in size, so the carriers' own conduction of heat would leave a poor thermoelectric."]}, "run_times": {"this_property": ["VASP, r²SCAN single point, 2 runs (6 atoms): 38 s (75 k-points, light settings) and 2.1 min (576 k-points) on 4 vCPUs.", "VASP, r²SCAN single point with band energies (6 atoms, 576 k-points, bands at 173 k-points): 2.1 min on 16 vCPUs (AMD EPYC).", "VASP, r²SCAN+SOC single point with band energies, 4 runs (6 atoms, 648 k-points): from 9.6 min (bands at 54 k-points) to 31 min (bands at 259 k-points) on 16 vCPUs (AMD EPYC), summing to 75 min.", "BoltzTraP2, band interpolation and Boltzmann transport (6 atoms, 9 bands, 785 irreducible k-points): 37 s on 4 vCPUs (AMD EPYC).", "BoltzTraP2, band interpolation and search for valleys (6 atoms, 9 bands, 785 irreducible k-points): 32 s on 4 vCPUs (AMD EPYC).", "Together these used 21 vCPU-hours."]}}